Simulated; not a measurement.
{"material": "amorphous B₇₅N₁₅Si₁₀ at 2.677 g/cm³", "nominal_atomic_percent": {"B": 75.0, "N": 15.0, "Si": 10.0}, "how_its_cells_were_made": "Learned potentials (NEPs) cooled 6 melts of about 100 atoms (starting temperature 3200 to 3800 K) at 7 to 33 K/ps, at the stated density. Of several coolings of each, the amorphous one of lowest energy was annealed by the learned potential PET-MAD. The amorphous ones were 6 from NEP89. VASP, in r²SCAN+rVV10 without spin, then relaxed each glass's atoms at 0 K. Springs hindered gas molecules from forming while it was hot. The density is an input. So fast a quench leaves far more dangling bonds than a real film has, and the composition may really crystallise or unmix.", "cell": "Number 5 of 6. One cell's values scatter about the glass's.", "atoms_in_the_cell": {"B": 75, "N": 15, "Si": 10}, "structure": {"method": "A learned potential's quench, last relaxed in r²SCAN+rVV10 by our DFT code.", "cubic_cell_side_angstrom": 9.312, "positions_angstrom": {"B": [[7.48, 1.49, 2.53], [0.89, 9.28, 2.31], [1.0, 3.09, 7.15], [3.93, 1.79, 5.49], [3.4, 6.08, 6.69], [5.38, 8.18, 6.93], [7.05, 8.17, 0.54], [4.12, 2.11, 8.96], [6.52, 0.45, 1.44], [2.14, 4.02, 6.43], [9.2, 3.5, 8.38], [7.38, 4.07, 5.81], [5.81, 4.38, 3.66], [2.86, 0.76, 6.63], [5.95, 2.03, 1.88], [6.64, 5.64, 5.97], [1.28, 1.27, 7.15], [8.74, 8.38, 2.48], [2.97, 0.28, 4.84], [8.34, 6.14, 1.33], [4.85, 5.31, 6.11], [4.57, 7.08, 6.03], [6.58, 0.3, 9.05], [8.26, 0.3, 5.41], [4.21, 4.4, 1.52], [8.01, 0.93, 8.49], [3.93, 9.06, 7.63], [3.48, 1.17, 0.99], [5.69, 1.7, 6.47], [6.49, 3.7, 8.61], [8.67, 2.26, 1.67], [4.22, 1.48, 7.38], [2.43, 2.14, 2.01], [1.95, 5.9, 0.12], [1.14, 3.28, 5.17], [1.2, 2.23, 8.63], [6.96, 6.96, 5.01], [8.75, 7.87, 5.15], [5.42, 3.15, 0.53], [7.12, 9.07, 2.86], [8.96, 1.98, 0.07], [5.12, 3.28, 2.54], [6.44, 8.09, 8.3], [8.76, 0.78, 6.99], [8.51, 3.18, 6.67], [8.48, 5.06, 9.07], [7.24, 0.9, 4.16], [0.41, 7.56, 3.76], [4.06, 1.79, 2.59], [4.25, 8.3, 4.06], [0.12, 1.83, 5.85], [8.05, 7.17, 3.59], [2.49, 7.31, 2.67], [5.76, 9.21, 4.06], [4.52, 4.67, 4.61], [3.37, 3.51, 2.78], [2.98, 8.96, 0.7], [6.55, 2.52, 3.69], [4.3, 0.81, 3.89], [7.82, 2.52, 8.16], [1.83, 5.37, 4.39], [6.94, 5.34, 8.56], [2.57, 3.85, 1.29], [5.7, 7.98, 5.18], [5.61, 1.5, 4.78], [0.37, 0.59, 8.54], [0.18, 4.5, 0.98], [6.68, 2.9, 6.98], [2.54, 2.45, 0.26], [3.8, 3.74, 0.03], [6.13, 4.51, 7.07], [5.6, 0.36, 7.56], [2.92, 3.18, 5.1], [6.39, 0.23, 5.8], [5.26, 1.26, 0.59]], "N": [[2.09, 5.51, 6.04], [0.65, 4.43, 4.39], [8.89, 3.63, 1.96], [8.15, 5.95, 2.72], [3.4, 8.34, 8.83], [3.93, 7.34, 2.95], [8.45, 7.64, 1.04], [1.26, 1.35, 2.62], [1.89, 8.29, 1.55], [8.97, 7.14, 6.43], [0.95, 6.62, 8.62], [1.56, 4.89, 1.0], [1.58, 6.68, 3.56], [7.15, 3.82, 4.26], [3.16, 4.34, 4.07]], "Si": [[8.58, 4.43, 3.42], [7.55, 6.83, 7.3], [3.63, 6.58, 8.72], [5.76, 6.5, 0.3], [5.0, 5.98, 2.45], [0.63, 8.13, 0.15], [1.46, 1.42, 4.36], [2.79, 8.16, 6.12], [1.2, 6.77, 6.9], [3.87, 4.01, 7.39]]}}, "density": {"method": "It's an input.", "g_per_cm3": 2.68}, "pressure": {"method": "The static pressure at that density, in r²SCAN+rVV10 by our DFT code.", "known_error": "It was within 1.5 GPa of VASP's in 19 films. It depends on the quench, and isn't a prediction of a deposited film's stress.", "gpa": 5.5}, "thermal_conductivity": {"method": "Calculated by the harmonic theory of Allen and Feldman, in r²SCAN+rVV10 without spin, by our plane-wave PAW DFT code. That relaxed the cell's atoms again at its volume, to 0.003 eV/Å, and found its force constants by perturbation theory, at 500 eV and the k-point (¼, ¼, ¼). They were interpolated to 4×4×4 wavevectors. The long-ranged forces of the Born charges are left out in this cell, and the levels there are smeared by 0.05 eV. A mode's diffusivity sums its couplings to the others by the heat flux, and we gave that sum's delta function a Gaussian's standard deviation of 2.1 meV, which is four spacings of the lower half of the modes. The modes have Bose–Einstein statistics, and the structure is frozen at every temperature. Anharmonicity, the long free paths of sound waves, any electrons' heat and a film's interfaces are left out.", "known_error": "It failed its check, and can read far too low. For 17 films of silicon nitride, silicon and carbon at room temperature, it gave a median 0.7 of the measured value, and 0.4 to 1.0 for eight in ten. It told them apart no better than one constant does. Hydrogenated silicon came out at a third of the measured value, and a bulk diamond-like carbon at under a tenth. Three carbon films read 0.8 to 1.5 at room temperature, and 0.4 to 0.9 at 100 K.", "cautions": ["Some of these results are doubtful; see the notes after them."], "at_300_k_w_per_m_k": 1.41, "along_x_y_and_z_at_300_k_w_per_m_k": [1.4, 1.33, 1.5], "by_temperature_w_per_m_k": {"100 K": 0.44, "150 K": 0.763, "200 K": 1.04, "250 K": 1.25, "300 K": 1.41, "400 K": 1.63, "500 K": 1.75, "600 K": 1.83}, "notes_on_the_results": {"cautions": ["In this cell, halving or doubling the Gaussian changes the value at 100 K by 20%.", "Its response to a field was very uneven, or off by over 10% by the program's estimate, so it was run again without the field."]}}, "run_times": ["r²SCAN+rVV10 relaxation, perturbation theory with a field and Allen–Feldman sums in our DFT code (100 atoms): 443 s on 16 vCPUs (AMD EPYC).", "r²SCAN+rVV10 relaxation, perturbation theory and Allen–Feldman sums in our DFT code (100 atoms): 280 s on 16 vCPUs (AMD EPYC)."]}